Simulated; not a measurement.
{"formula": "La2CoGaO6", "space_group": "R-3", "property": "lattice thermal conductivity", "of": {"temperature_K": 300}, "method": {"name": "the phonons' Boltzmann equation with three-phonon, four-phonon and isotope scattering, and wave-like tunnelling between branches, on forces from r²SCAN+U", "program": "The DFT code, phono3py 4.13 and FourPhonon 1.3, with our own scripts for the force constants", "known_error": "In our test of r²SCAN near 300 K on 44 crystals that are bonded in three dimensions, it lay typically 13% above single crystals' measured values and 50% above polycrystals', and one in ten was off by a factor of 2."}, "notes": ["The crystal is taken as perfectly ordered, and any mixing of its elements on one kind of site, as in a solid solution, would usually lower the conductivity, and greatly if their masses differ widely.", "The conductivity is a mean over directions, for the perfect lattice as it is at 0 K, whether or not that survives to this temperature.", "The force constants were fitted to the forces in 142 randomly displaced supercells, with Born charges found by perturbation theory with r²SCAN+U.", "The strongest bonds set the cubic forces' share, which says little of a loosely held atom.", "The carriers' medians are weighted by the heat that each mode carries, and that of the free path needn't be the product of the other two. These medians follow whichever modes still carry the heat, so more scattering can raise them.", "Branches are counted from the lowest at each wavevector.", "The phonons' mesh has 1,215 wavevectors, and a listed mode's share of the heat is that of all its equivalent wavevectors together. The modes nearest Γ also stand for the longer waves that the mesh misses, so their shares, and those of the lowest frequencies, depend on the mesh.", "Tunnelling between branches is in the conductivity, and is left out of the shares of the heat and of the medians.", "Wavevectors q are in the reciprocal axes of the conventional cell.", "The remaining notes are on the crystal's structure and ground state.", "In a compound of low-spin Fe, Co or Ni without moments, the gap in r²SCAN+U can be too wide as well as too narrow."], "values": {"conductivity_W_per_m_K": 3.3, "conductivity_by_axis_W_per_m_K": {"a": 3.0, "b": 3.0, "c": 3.9}, "isotopically_pure_conductivity_W_per_m_K": 3.3, "conductivity_in_100_nm_grains_W_per_m_K": 2.9, "conductivity_by_axis_within_one_100_nm_grain_W_per_m_K": {"a": 2.6, "b": 2.6, "c": 3.4}, "frequency_below_which_heat_is_carried_in_100_nm_grains_cm-1": {"50%": 101, "90%": 353}, "percent_of_heat_by_the_lowest_three_branches_in_100_nm_grains": 52, "lattice_thermal_diffusivity_mm2_per_s": 1.1, "isochoric_heat_capacity_MJ_per_m3_K": 2.9, "heat_carriers": {"median_free_path_nm": 5.0, "median_speed_km_per_s": 2.6, "median_lifetime_ps": 2.4, "percent_of_heat_capacity_that_carries_half_the_heat": 2.8}, "frequency_below_which_heat_is_carried_cm-1": {"50%": 87, "90%": 332}, "percent_of_heat_by_frequency_cm-1": {"0 to 50": 22, "50 to 100": 34, "100 to 150": 11, "150 to 200": 8, "200 to 250": 8, "250 to 300": 4, "300 to 350": 4, "350 to 400": 3, "400 to 450": 1, "over 450": 5}, "percent_of_heat_by_branch": {"1": 19, "2": 26, "3": 13, "4": 3, "5": 2, "6": 3, "7 to 30": 34}, "modes_that_carry_the_most_heat": [{"branch": 2, "at": "q = (1/9, 0, 0)", "equivalent_wavevectors": 6, "frequency_cm-1": 29, "speed_km_per_s": 3.9, "lifetime_ps": 15, "percent_of_heat": 3.1}, {"branch": 3, "at": "q = (1/9, 0, 1/5)", "equivalent_wavevectors": 6, "frequency_cm-1": 61, "speed_km_per_s": 6.2, "lifetime_ps": 6.6, "percent_of_heat": 2.7}, {"branch": 2, "at": "q = (0, 1/9, 1/5)", "equivalent_wavevectors": 6, "frequency_cm-1": 35, "speed_km_per_s": 3.5, "lifetime_ps": 16, "percent_of_heat": 2.1}, {"branch": 1, "at": "q = (1/9, 0, 0)", "equivalent_wavevectors": 6, "frequency_cm-1": 24, "speed_km_per_s": 3.8, "lifetime_ps": 11, "percent_of_heat": 2.0}, {"branch": 3, "at": "q = (0, 0, 1/5)", "equivalent_wavevectors": 2, "frequency_cm-1": 34, "speed_km_per_s": 6.7, "lifetime_ps": 15, "percent_of_heat": 1.9}, {"branch": 1, "at": "q = (0, 1/9, 1/5)", "equivalent_wavevectors": 6, "frequency_cm-1": 34, "speed_km_per_s": 3.6, "lifetime_ps": 9.9, "percent_of_heat": 1.4}, {"branch": 2, "at": "q = (1/9, 0, 1/5)", "equivalent_wavevectors": 6, "frequency_cm-1": 33, "speed_km_per_s": 3.5, "lifetime_ps": 10, "percent_of_heat": 1.3}, {"branch": 3, "at": "q = (1/9, 0, 0)", "equivalent_wavevectors": 6, "frequency_cm-1": 48, "speed_km_per_s": 5.6, "lifetime_ps": 2.7, "percent_of_heat": 1.1}], "heat_capacity_weighted_anharmonic_linewidth_percent_of_frequency": 3.0, "cubic_forces_at_classical_thermal_displacements_percent_of_harmonic": 15, "four_phonon_percent_of_heat_carrying_phonons_scattering": 14, "tunnelling_percent_of_conductivity": 14}, "structure": {"cell": {"a": 5.466, "c": 13.174}, "sites": [["La", "6c", 0, 0, 0.2495], ["Co", "3a", 0, 0, 0], ["Ga", "3b", 0, 0, 0.5], ["O", "18f", 0.0041, 0.4488, 0.7493]], "relaxed_in": "r²SCAN+U (U = 2.3 eV on Co)", "starting_structure": "a calculated one from the Materials Project"}, "ground_state": {"method": "r²SCAN+U", "program": "dft", "energy_above_hull_meV_per_atom": 0, "magnetic_order": "none"}, "notes_on_the_results": {"notes": ["The conductivity would be 16% higher without four-phonon scattering, and 3% lower in the relaxation-time approximation.", "Our own correction for the longest sound waves, which phono3py's mesh samples poorly, gives 7% of the conductivity.", "The grains' walls are taken to scatter every phonon. The conductivity in grains includes 0.45 W/(m K) of tunnelling, which was calculated again with the walls' scattering added to the modes' widths. The values by axis within one grain include tunnelling.", "Tunnelling isn't calculated again for the mean values without four-phonon scattering and with one isotope of each element, but is held at 0.45 W/(m K).", "By the fitted force constants, the lowest optical mode at Γ is 54 cm⁻¹, with 88% of its kinetic energy on O and 12% on La; and the lowest mode of the waves that double the cell, at q = (0, 1/2, 1), is 71 cm⁻¹, with 72% of its kinetic energy on La and 28% on O. A mode can be low because its atoms are heavy, so these shares needn't show which atom is held most loosely.", "A separate calculation of its harmonic spectrum, by frozen waves, found no imaginary mode at its own wavevectors."]}, "run_times": {"this_property": ["Drawing of randomly displaced supercells: 2 s on 4 vCPUs (AMD EPYC).", "r²SCAN+U single point, 144 runs: from 13 s (30 atoms, 12 k-points) to 37 s (50 atoms, 9 k-points) on 4 vCPUs (AMD EPYC), summing to 51 min.", "r²SCAN+U single point, 2 runs (50 atoms, 16 k-points): 14 to 18 s each on 16 vCPUs (AMD EPYC).", "r²SCAN+U DFPT permittivity and Born charges with their ground state (10 atoms, 5×5×5 k-mesh, further k-points of its own for the field's response): 22 s on 16 vCPUs (AMD EPYC).", "phono3py and FourPhonon, phonon Boltzmann transport with three-phonon scattering and randomly sampled four-phonon processes, after a fit of force constants to given forces (10 atoms, 1,215 three-phonon q-points): 3.6 min on 16 vCPUs (Intel Xeon).", "Together these used 4.6 vCPU-hours."]}}